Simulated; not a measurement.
{"formula": "Li4NiSbO6", "space_group": "C2", "property": "altermagnetism and spin splitting", "method": {"name": "r²SCAN+U (U = 2.4 eV on Ni)", "program": "dft", "known_error": "Its classing of a given order agreed with a second analysis for all 137 antiferromagnets in our tests, so it is as sure as the calculated order and structure."}, "notes": ["The values leave out spin–orbit coupling.", "The remaining notes are on the crystal's structure and ground state.", "In our tests on oxides, the gap in r²SCAN with a U missed measured ones by 0.5 eV on average, and was about as often too wide as too narrow.", "r²SCAN+U can choose the wrong magnetic order, or give one to a crystal that really has none."], "structure": {"cell": {"a": 5.148, "b": 8.712, "c": 5.149, "beta": 110.32}, "sites": [["Li", "2a", 0, 0, 0], ["Li", "2a", 0, 0.3274, 0], ["Li", "2a", 0, 0.6956, 0], ["Li", "2b", 0, 0.168, 0.5], ["Ni", "2b", 0, 0.835, 0.5], ["Sb", "2b", 0, 0.4989, 0.5], ["O", "4c", 0.2151, 0.6729, 0.7286], ["O", "4c", 0.2561, 0.8462, 0.2567], ["O", "4c", 0.2564, 0.49, 0.2825]], "relaxed_in": "r²SCAN+U (U = 2.4 eV on Ni)", "starting_structure": "a calculated one from the Open Quantum Materials Database"}, "values": {"is_altermagnet": false, "largest_spin_moment_within_a_sphere_μB": 0.99}, "ground_state": {"method": "r²SCAN+U", "program": "dft", "energy_above_hull_meV_per_atom": 0, "magnetic_order": "antiferromagnetic"}, "notes_on_the_results": {"notes": ["In the calculated order, spins are opposed in all of the Ni–Ni pairs at 5.06 Å and in half at 5.15 Å. The real crystal's pattern can be another.", "It isn't an altermagnet, since a translation takes one spin's atoms to the other's, which makes the two spins' bands the same at every k-point.", "The remaining notes are on the crystal's structure and ground state.", "The search for the ground state also went on from the structure and moments of another calculation of this crystal, which had ended lower than its usual starts, and whose times aren't counted here. That calculation began from its own structure, in space group C2, which may have been a measured one."]}}